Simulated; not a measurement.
{"formula": "La3Co7C2", "space_group": "R-3m", "property": "magnetic moments under pressure", "method": {"name": "r²SCAN, from cells of slightly less and more volume with the shape and atoms relaxed, at 0 K", "program": "dft", "known_error": "In our tests of r²SCAN on three strongly magnetic metals, the net moment's fall with pressure was within 12% of the measured one in two of them, but three times too small in YFe₂, and in 29 crystals whose d ln m/d ln V was 1 or more, another meta-GGA found no magnetic order in half, and typically differed by a factor of two in the rest."}, "notes": ["The remaining notes are on the crystal's structure and ground state.", "r²SCAN puts the magnetic metals Cr, Fe and Co too low in energy beside many of their compounds, so one that has been made can seem unstable, most of all where that element is among its competing phases.", "r²SCAN can give a metal moments that are too large, or that the real one lacks, and can choose the wrong order."], "values": {"log_moment_slope_with_log_volume": 8.21, "hydrostatic_bulk_modulus_GPa": 122}, "structure": {"cell": {"a": 5.151, "c": 21.217}, "sites": [["La", "3a", 0, 0, 0], ["La", "6c", 0, 0, 0.1444], ["Co", "3b", 0, 0, 0.5], ["Co", "18h", 0.1611, 0.8389, 0.394], ["C", "6c", 0, 0, 0.3295]], "relaxed_in": "r²SCAN", "starting_structure": "a calculated one, made by putting other elements into a structure from the Materials Project or the Crystallography Open Database and relaxing it with the learned potential PET-OMat"}, "ground_state": {"method": "r²SCAN", "program": "dft", "energy_above_hull_meV_per_atom": 151, "magnetic_order": "antiferromagnetic"}, "notes_on_the_results": {"notes": ["With 2% less and more volume (steps of 0.02 in ln V), and the shape and atoms relaxed, in the same magnetic order, the pressure changes by +2.63 and −2.25 GPa, which is a bulk modulus of 122 GPa. Each 1% of volume changes a by 0.32% and c by 0.36%.", "The integral of the spin density's size, which is 0.34 μB per atom, changes by −14.31% when squeezed and by +18.51% when stretched, so d ln m/d ln V is 8.21."]}, "run_times": {"this_property": ["r²SCAN relaxation in a fixed cell, 5 runs (24 atoms, 392 k-points, spin-polarised): from 57 s to 2.1 min (both of those: 3 steps) on 16 vCPUs, summing to 6.3 min."]}}